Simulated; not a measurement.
{"material": "Hf0.5Zr0.5O2 with Sc on 3.12% of the cation sites and H on 1.56% of the anion sites, stress-free", "wanted": "its permittivity, stiffness and piezoelectric constants", "series": ["Hf0.5Zr0.5O2 with 1 Sc on cation sites and 1 X on anion sites, in a cell of 32 formula units, stress-free: the element X changes", "Hf0.5Zr0.5O2 with 1 X on cation sites and 1 H on anion sites, in a cell of 32 formula units, stress-free: the element X changes", "Fluorite oxides with 1 Sc on cation sites and 1 H on anion sites, in a cell of 32 formula units, stress-free: the host changes", "Hf0.5Zr0.5O2 with n Sc on cation sites and n H on anion sites, in a cell of 32 formula units, stress-free: the number n changes"], "method": "Plane-wave PAW DFT in our DFT code, at 0 K, in a neutral periodic cell of 32 formula units, Zr16Hf15ScO63H, with a smooth cutoff centred at 570 eV (510 in HSE06). Structures were searched with the learned potential PET-MAD, and relaxed on the forces of r²SCAN+rVV10. The cations are in one fixed quasi-random arrangement. Vacancies and guest anions are on the lowest sites that a search of each stress-free phase found. The search for the tetragonal phase leans against forms in which Hf and Zr lose their eighth bond, so such a form can lie lower. The cell's edges are relaxed and its angles held, but for the monoclinic one. Values in r²SCAN, PBEsol, LDA and HSE06 are each relaxed again in that functional, on its own lattice. Gaps are between the last filled and the first empty level on four k-points that include Γ, after a search for lower electronic states. Optical permittivities and Born charges are by perturbation theory, on k-points that our DFT code refines. The ions' harmonic response, the stiffness and the Berry phases are by finite differences on the k-point (¼, ¼, ¼), and in HSE06 on those four points.", "definitions": "Permittivities are relative and at fixed strain, stiffnesses are at fixed field, and piezoelectric constants are the proper ones. All are those of one domain, with no part from moving walls, hopping defects or a change of phase. Axes 1, 2 and 3 are x, y and z, which lie along or near each cell's a, b and c. In the polar phase a is the long axis, and c points along the polarisation as counted from the fluorite structure. The tetragonal phase has a cell like the fluorite's, and its fourfold axis is that of its largest shift, which is usually a. d33f is along c, with the plane across it clamped. A mean is a third of the trace. The effective polar frequency is that at which one vibration with all the Born charges' strength would give the ions' part of the permittivity. The shifts are means along axis 3, for a field or a strain along it, and linearity is tested only there. Coordinations are Hoppe's effective ones.", "known_errors": ["Mean errors of r²SCAN+rVV10 against measurements at room temperature, with marks that were set beforehand: monoclinic and polar fluorites' static permittivity, 17% on 4 values (mark 25%); bulk yttria-stabilised zirconia's static permittivity, 21% on 4 values (mark 20%) and 44% on 1 change with doping, which misses; doped tetragonal and cubic films' static permittivity, 41% on 6 values (mark 25%), which misses; yttria-stabilised zirconia's optical permittivity, 9% on 1 value (mark 10%).", "For HfO2 and its alloys alone, the sizes were off by these amounts: static permittivity −31 to +145% (8 values).", "For ZrO2 and its alloys alone, the sizes were off by these amounts: static permittivity −11 to +27% (6 values); optical permittivity +9% (1 value).", "Laboratories differ by up to about half on these permittivities. Stiffnesses, piezoelectric constants, strained films and uncompensated vacancies weren't checked against measurements.", "Against denser k-meshes, in one or two doped cells, the semilocal permittivities, stiffnesses and e33 moved by 0.2% at most, and the shears' e by under 2%, but the one k-point splits tetragonal HfO2's two equal principal values by up to 6%.", "In 16 polar cells VASP, along our DFT code's patterns of shifts, differed on average by 2.9% in the ions' part of ε33, 3.7% in e33 and 0.6% in C33.", "In 3 doped hafnias, the standard deviation between two or three quasi-random arrangements was 0 to 2% in the monoclinic phase's mean static permittivity, 1 to 5% in the polar one's, 18 to 39% in the tetragonal one's and 7 to 43% in e33.", "In 5 doped zirconias, the standard deviation between two or three quasi-random arrangements was 0 to 1% in the monoclinic phase's mean static permittivity, 1 to 10% in the polar one's, 2 to 7% in the tetragonal one's and 3 to 32% in e33."], "doubts": ["Some of these results are doubtful; see the notes after them."], "phases": {"polar orthorhombic (Pca2₁)": {"mean_static_permittivity": {"r²SCAN+rVV10": 22.7, "r²SCAN": 23.5, "PBEsol": 24.0, "LDA": 22.6, "HSE06": 22.5}, "static_permittivity_11_22_33": {"r²SCAN+rVV10": [19.9, 24.3, 24.0], "r²SCAN": [20.4, 25.2, 24.8], "PBEsol": [21.1, 26.2, 24.9], "LDA": [19.9, 24.6, 23.3], "HSE06": [19.5, 24.1, 23.8]}, "mean_optical_permittivity": {"r²SCAN+rVV10": 4.9, "r²SCAN": 4.88, "PBEsol": 5.34, "LDA": 5.34, "HSE06": 4.56}, "e33_C_per_m2": {"r²SCAN+rVV10": -1.43, "r²SCAN": -1.28, "PBEsol": -1.36, "LDA": -1.54, "HSE06": -1.26}, "e31_C_per_m2": {"r²SCAN+rVV10": -1.53, "r²SCAN": -1.79, "PBEsol": -1.47, "LDA": -1.16, "HSE06": -1.83}, "e32_C_per_m2": {"r²SCAN+rVV10": -1.61, "r²SCAN": -1.62, "PBEsol": -1.54, "LDA": -1.49, "HSE06": -1.54}, "e15_C_per_m2": {"r²SCAN+rVV10": -0.24, "r²SCAN": -0.29, "PBEsol": -0.24, "LDA": -0.17, "HSE06": -0.31}, "e24_C_per_m2": {"r²SCAN+rVV10": 0.65, "r²SCAN": 0.64, "PBEsol": 0.69, "LDA": 0.71, "HSE06": 0.55}, "d33_pm_per_V": {"r²SCAN+rVV10": -2.2, "r²SCAN": -1.6, "PBEsol": -2.1, "LDA": -2.8, "HSE06": -1.5}, "d31_pm_per_V": {"r²SCAN+rVV10": -2.3, "r²SCAN": -3.5, "PBEsol": -2.3, "LDA": -1.0, "HSE06": -3.8}, "d32_pm_per_V": {"r²SCAN+rVV10": -2.5, "r²SCAN": -2.3, "PBEsol": -2.5, "LDA": -2.4, "HSE06": -2.0}, "d15_pm_per_V": {"r²SCAN+rVV10": -2.5, "r²SCAN": -3.4, "PBEsol": -2.7, "LDA": -1.7, "HSE06": -3.6}, "d24_pm_per_V": {"r²SCAN+rVV10": 7.1, "r²SCAN": 7.2, "PBEsol": 8.2, "LDA": 7.9, "HSE06": 6.0}, "d33f_pm_per_V": {"r²SCAN+rVV10": -3.69, "r²SCAN": -3.28, "PBEsol": -3.64, "LDA": -3.99, "HSE06": -3.12}, "C11_C22_C33_GPa": {"r²SCAN+rVV10": [390, 398, 389], "r²SCAN": [369, 396, 393], "PBEsol": [376, 382, 375], "LDA": [412, 400, 387], "HSE06": [366, 407, 403]}, "C23_C13_C12_GPa": {"r²SCAN+rVV10": [130, 115, 151], "r²SCAN": [129, 107, 140], "PBEsol": [128, 115, 148], "LDA": [136, 131, 167], "HSE06": [131, 104, 139]}, "C44_C55_C66_GPa": {"r²SCAN+rVV10": [91, 93, 130], "r²SCAN": [89, 87, 125], "PBEsol": [84, 87, 124], "LDA": [89, 96, 133], "HSE06": [92, 86, 126]}, "Hill_bulk_and_shear_moduli_GPa": {"r²SCAN+rVV10": [219, 113], "r²SCAN": [212, 110], "PBEsol": [212, 106], "LDA": [229, 113], "HSE06": [213, 112]}, "gap_eV": {"r²SCAN+rVV10": 4.54, "r²SCAN": 4.54, "PBEsol": 3.99, "LDA": 4.0, "HSE06": 5.67}, "lattice_constants_A": {"r²SCAN+rVV10": [5.245, 5.039, 5.065], "r²SCAN": [5.261, 5.049, 5.08], "PBEsol": [5.237, 5.033, 5.058], "LDA": [5.192, 4.996, 5.016], "HSE06": [5.251, 5.044, 5.074]}, "what_explains_them_in_r²SCAN+rVV10": {"volume_per_cation_site_A3": 33.47, "density_g_per_cm3": 8.048, "by_element": {"Sc": {"coordination": 6.9, "bond_A": 2.151, "bader_charge_e": 2.11, "mean_born_charge_e": 3.9, "shift_against_O_pm_per_MV_per_cm": 0.86, "shift_against_O_pm_per_percent_of_strain": -1.44}, "Hf": {"coordination": 6.8, "bond_A": 2.132, "bader_charge_e": 2.73, "mean_born_charge_e": 5.24, "shift_against_O_pm_per_MV_per_cm": 0.74, "shift_against_O_pm_per_percent_of_strain": -1.02}, "Zr": {"coordination": 6.8, "bond_A": 2.144, "bader_charge_e": 2.69, "mean_born_charge_e": 5.32, "shift_against_O_pm_per_MV_per_cm": 0.8, "shift_against_O_pm_per_percent_of_strain": -1.07}, "O": {"coordination": 3.4, "bond_A": 2.137, "bader_charge_e": -1.36, "mean_born_charge_e": -2.64}, "H": {"coordination": 3.0, "bond_A": 2.182, "bader_charge_e": -0.65, "mean_born_charge_e": -0.98, "shift_against_O_pm_per_MV_per_cm": -0.6, "shift_against_O_pm_per_percent_of_strain": 0.45}}, "largest_shear_stress_that_the_held_shape_leaves_GPa": 0.3, "anions'_mean_polar_shift_A": 0.285, "vacancies'_and_guest_anions'_sites": [{"what": "H", "bonded_sites": ["Hf", "Sc", "Zr"], "nearest_dopant_A": 2.0}], "effective_polar_frequency_per_cm": 314, "ions'_part_of_the_permittivity_33": {"linear": 19.2, "between fields of ±1 MV/cm": 19.2}, "with_the_ions_clamped": {"e33_C_per_m2": 0.63, "C33_GPa": 434}, "ions'_part_of_e33_C_per_m2": {"linear": -2.06, "between strains of ±0.5%": -2.06}}}, "tetragonal (P4₂/nmc)": {"mean_static_permittivity": {"r²SCAN+rVV10": 57.2, "r²SCAN": 73.4, "PBEsol": 60.7, "LDA": 44.8, "HSE06": 60.6}, "static_permittivity's_principal_values": {"r²SCAN+rVV10": [17.9, 74.6, 79.0], "r²SCAN": [17.9, 93.8, 108.6], "PBEsol": [19.2, 80.8, 82.2], "LDA": [19.6, 56.8, 58.1], "HSE06": [18.2, 79.7, 83.9]}, "mean_optical_permittivity": {"r²SCAN+rVV10": 4.95, "r²SCAN": 4.92, "PBEsol": 5.4, "LDA": 5.43, "HSE06": 4.61}, "Hill_bulk_and_shear_moduli_GPa": {"r²SCAN+rVV10": [198, 73]}, "gap_eV": {"r²SCAN+rVV10": 4.6, "r²SCAN": 4.63, "PBEsol": 3.96, "LDA": 3.84, "HSE06": 5.62}, "lattice_constants_A": {"r²SCAN+rVV10": [5.182, 5.062, 5.062], "r²SCAN": [5.208, 5.073, 5.074], "PBEsol": [5.165, 5.055, 5.055], "LDA": [5.099, 5.015, 5.015], "HSE06": [5.188, 5.064, 5.064]}, "share_of_Hf_and_Zr_with_eight_bonds_of_those_that_vacancies_allow": {"r²SCAN+rVV10": 1.0, "r²SCAN": 1.0, "PBEsol": 1.0, "LDA": 1.0, "HSE06": 1.0}, "what_explains_them_in_r²SCAN+rVV10": {"volume_per_cation_site_A3": 33.2, "density_g_per_cm3": 8.114, "by_element": {"Sc": {"coordination": 6.7, "bond_A": 2.149, "bader_charge_e": 2.11, "mean_born_charge_e": 3.94, "shift_against_O_pm_per_MV_per_cm": 3.11}, "Hf": {"coordination": 6.6, "bond_A": 2.139, "bader_charge_e": 2.74, "mean_born_charge_e": 5.31, "shift_against_O_pm_per_MV_per_cm": 2.94}, "Zr": {"coordination": 6.7, "bond_A": 2.154, "bader_charge_e": 2.7, "mean_born_charge_e": 5.4, "shift_against_O_pm_per_MV_per_cm": 2.76}, "O": {"coordination": 3.3, "bond_A": 2.147, "bader_charge_e": -1.36, "mean_born_charge_e": -2.68}, "H": {"coordination": 2.6, "bond_A": 2.12, "bader_charge_e": -0.64, "mean_born_charge_e": -0.98, "shift_against_O_pm_per_MV_per_cm": -3.42}}, "largest_shear_stress_that_the_held_shape_leaves_GPa": 0.3, "anions'_mean_tetragonal_shift_along_a_b_c_A": [0.26, 0.01, 0.0], "vacancies'_and_guest_anions'_sites": [{"what": "H", "bonded_sites": ["Hf", "Hf", "Sc", "Zr"], "nearest_dopant_A": 2.1}], "effective_polar_frequency_per_cm": 185, "ions'_part_of_the_permittivity_33": {"linear": 71.2, "between fields of ±1 MV/cm": 71.1}}}, "monoclinic (P2₁/c)": {"mean_static_permittivity": {"r²SCAN+rVV10": 18.3, "r²SCAN": 18.6, "PBEsol": 19.2, "LDA": 18.2, "HSE06": 17.9}, "static_permittivity's_principal_values": {"r²SCAN+rVV10": [15.1, 19.1, 20.6], "r²SCAN": [15.5, 19.4, 21.0], "PBEsol": [15.8, 19.9, 21.7], "LDA": [15.0, 19.0, 20.7], "HSE06": [15.2, 18.5, 20.0]}, "mean_optical_permittivity": {"r²SCAN+rVV10": 4.74, "r²SCAN": 4.7, "PBEsol": 5.13, "LDA": 5.14, "HSE06": 4.39}, "Hill_bulk_and_shear_moduli_GPa": {"r²SCAN+rVV10": [185, 97]}, "gap_eV": {"r²SCAN+rVV10": 4.32, "r²SCAN": 4.32, "PBEsol": 3.75, "LDA": 3.75, "HSE06": 5.47}, "lattice_constants_A": {"r²SCAN+rVV10": [5.279, 5.112, 5.201], "r²SCAN": [5.313, 5.137, 5.196], "PBEsol": [5.283, 5.114, 5.188], "LDA": [5.229, 5.07, 5.155], "HSE06": [5.309, 5.139, 5.181]}, "what_explains_them_in_r²SCAN+rVV10": {"angles_deg": [90.0, 90.0, 99.3], "volume_per_cation_site_A3": 34.63, "density_g_per_cm3": 7.779, "by_element": {"Sc": {"coordination": 6.8, "bond_A": 2.148, "bader_charge_e": 2.11, "mean_born_charge_e": 3.91, "shift_against_O_pm_per_MV_per_cm": 0.59}, "Hf": {"coordination": 6.7, "bond_A": 2.126, "bader_charge_e": 2.72, "mean_born_charge_e": 5.16, "shift_against_O_pm_per_MV_per_cm": 0.51}, "Zr": {"coordination": 6.7, "bond_A": 2.139, "bader_charge_e": 2.68, "mean_born_charge_e": 5.24, "shift_against_O_pm_per_MV_per_cm": 0.53}, "O": {"coordination": 3.5, "bond_A": 2.134, "bader_charge_e": -1.35, "mean_born_charge_e": -2.61}, "H": {"coordination": 2.9, "bond_A": 2.137, "bader_charge_e": -0.63, "mean_born_charge_e": -0.9, "shift_against_O_pm_per_MV_per_cm": -0.04}}, "largest_shear_stress_that_the_held_shape_leaves_GPa": 0.2, "vacancies'_and_guest_anions'_sites": [{"what": "H", "bonded_sites": ["Hf", "Sc", "Zr"], "nearest_dopant_A": 2.0}], "effective_polar_frequency_per_cm": 354, "ions'_part_of_the_permittivity_33": {"linear": 14.3, "between fields of ±1 MV/cm": 14.3}}}}, "changes": {"from": "Hf0.5Zr0.5O2, stress-free", "the polar phase's mean static permittivity": {"r²SCAN+rVV10": -0.2, "r²SCAN": -0.1, "PBEsol": -0.2, "LDA": -0.1, "HSE06": -0.2, "methods_agree_on_the_sign": "too close to tell"}, "the polar phase's e33, in C/m²": {"r²SCAN+rVV10": 0.09, "r²SCAN": 0.09, "PBEsol": 0.08, "LDA": 0.07, "HSE06": 0.09, "methods_agree_on_the_sign": "yes"}, "the polar phase's d33 with its plane clamped, in pm/V": {"r²SCAN+rVV10": 0.19, "r²SCAN": 0.2, "PBEsol": 0.18, "LDA": 0.17, "HSE06": 0.2, "methods_agree_on_the_sign": "yes"}, "the tetragonal phase's mean static permittivity": {"r²SCAN+rVV10": -3.0, "r²SCAN": -3.9, "PBEsol": -2.7, "LDA": -1.4, "HSE06": -2.3, "methods_agree_on_the_sign": "yes"}, "the monoclinic phase's mean static permittivity": {"r²SCAN+rVV10": -0.2, "r²SCAN": -0.2, "PBEsol": -0.2, "LDA": -0.3, "HSE06": -0.2, "methods_agree_on_the_sign": "too close to tell"}}, "r²SCAN+rVV10_structure_of_the_polar_phase": {"cell_A": [[10.491, 0.0, 0.0], [0.0, 10.078, 0.0], [0.0, 0.0, 10.13]], "fractional_positions": {"Sc": "0.9796 0.9831 0.9956", "Hf": "0.9839 0.9904 0.5011; 0.0160 0.7609 0.2500; 0.9835 0.4926 0.5006; 0.0149 0.2575 0.7491; 0.7337 0.7591 0.5002; 0.7335 0.2584 0.5003; 0.5165 0.7585 0.7497; 0.5158 0.7594 0.2505; 0.4854 0.4925 0.9994; 0.4839 0.4916 0.4995; 0.5165 0.2590 0.7495; 0.2644 0.9898 0.2503; 0.2327 0.7606 0.0012; 0.2339 0.7589 0.4999; 0.2395 0.2605 0.9963", "Zr": "0.0158 0.7593 0.7510; 0.9855 0.4911 0.9994; 0.0142 0.2607 0.2555; 0.7672 0.9920 0.7507; 0.7683 0.9909 0.2493; 0.7347 0.7587 0.0016; 0.7651 0.4913 0.7501; 0.7658 0.4929 0.2501; 0.7360 0.2566 0.0004; 0.4836 0.9908 0.0003; 0.4841 0.9905 0.5008; 0.5160 0.2583 0.2504; 0.2641 0.9900 0.7523; 0.2655 0.4929 0.7489; 0.2658 0.4931 0.2484; 0.2347 0.2580 0.4998", "O": "0.8669 0.8545 0.8747; 0.8830 0.8548 0.6240; 0.8681 0.8547 0.3761; 0.8810 0.8499 0.1261; 0.9348 0.5883 0.8184; 0.8169 0.5898 0.5673; 0.9354 0.5897 0.3188; 0.8155 0.5864 0.0665; 0.8671 0.3541 0.8736; 0.8832 0.3546 0.6237; 0.8666 0.3551 0.3757; 0.8872 0.3539 0.1243; 0.9331 0.0907 0.8173; 0.8162 0.0891 0.5665; 0.9368 0.0884 0.3201; 0.8227 0.0917 0.0721; 0.6158 0.8941 0.8751; 0.6332 0.8929 0.6252; 0.6167 0.8931 0.3754; 0.6320 0.8949 0.1256; 0.6837 0.6609 0.8181; 0.5670 0.6594 0.5691; 0.6843 0.6616 0.3190; 0.5658 0.6597 0.0713; 0.6154 0.3944 0.8745; 0.6329 0.3937 0.6242; 0.6168 0.3948 0.3758; 0.6347 0.3940 0.1242; 0.6823 0.1606 0.8185; 0.5662 0.1604 0.5696; 0.6850 0.1606 0.3201; 0.5665 0.1590 0.0692; 0.3671 0.8532 0.8753; 0.3826 0.8533 0.6252; 0.3664 0.8542 0.3746; 0.3820 0.8550 0.1255; 0.4355 0.5891 0.8185; 0.3170 0.5896 0.5674; 0.4351 0.5897 0.3187; 0.3161 0.5890 0.0666; 0.3673 0.3550 0.8738; 0.3846 0.3550 0.6239; 0.3663 0.3566 0.3735; 0.3859 0.3558 0.1220; 0.4323 0.0909 0.8194; 0.3153 0.0887 0.5690; 0.4330 0.0885 0.3179; 0.3103 0.0898 0.0690; 0.1181 0.8921 0.8756; 0.1327 0.8943 0.6242; 0.1173 0.8953 0.3761; 0.1327 0.8943 0.1267; 0.1839 0.6590 0.8218; 0.0682 0.6593 0.5690; 0.1847 0.6618 0.3193; 0.0680 0.6578 0.0726; 0.1168 0.3916 0.8750; 0.1326 0.3941 0.6244; 0.1157 0.3963 0.3752; 0.1356 0.3837 0.1239; 0.1816 0.1595 0.8231; 0.0660 0.1596 0.5692; 0.1832 0.1605 0.3156", "H": "0.0685 0.1605 0.0707"}}, "notes_on_the_results": {"doubts": ["The methods disagree widely on the tetragonal phase's mean static permittivity: from 44.8 to 73.4."]}, "run_times": ["one phase's search with PET-MAD, and its r²SCAN+rVV10 relaxations in our DFT code, 6 runs (96 atoms): 331 to 1,720 s each on 8 vCPUs (AMD EPYC, Intel Xeon).", "r²SCAN+rVV10 relaxations and responses to fields and strains, for 3 phases, in our DFT code (96 atoms): 6,630 s on 16 vCPUs (AMD EPYC 9755).", "the phases relaxed again in r²SCAN, in our DFT code, with steps from PET-MAD (96 atoms): 228 s on 8 vCPUs (Intel Xeon).", "r²SCAN relaxations and responses to fields and strains, for 3 phases, in our DFT code (96 atoms): 2,836 s on 16 vCPUs (Intel Xeon).", "the phases relaxed again in PBEsol, in our DFT code, with steps from PET-MAD (96 atoms): 315 s on 8 vCPUs (Intel Xeon).", "PBEsol relaxations and responses to fields and strains, for 3 phases, in our DFT code (96 atoms): 3,466 s on 16 vCPUs (Intel Xeon).", "the phases relaxed again in LDA, in our DFT code, with steps from PET-MAD (96 atoms): 159 s on 8 vCPUs (AMD EPYC).", "LDA relaxations and responses to fields and strains, for 3 phases, in our DFT code (96 atoms): 3,222 s on 16 vCPUs (Intel Xeon).", "HSE06 relaxations and responses to fields and strains, for 3 phases, in our DFT code (96 atoms): 452 s on one H100."]}